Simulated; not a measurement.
{"formula": "SrCuAu", "space_group": "P-6m2", "property": "plasma frequency and Fermi velocity", "method": {"name": "r²SCAN", "program": "The DFT code and BoltzTraP2 26.3.1", "known_error": "In our tests on 28 metals, its plasma frequencies missed the measured ones by 13% in the median and were mostly too high, most of all in the magnets Fe and FeSn, at 1.7 and 2.6 times the measured."}, "notes": ["BoltzTraP2 interpolated the bands from 243 irreducible k-points. The sums over the Fermi surface are at 300 K, without spin–orbit coupling. The plasma frequency is Drude's, unscreened. All electrons are taken to have one mean free path λ, which isn't calculated. Correlations that make electrons heavier are left out."], "values": {"plasma_frequency_eV": 5.09, "rms_fermi_velocity_1e5_m_per_s": 8.41, "resistivity_times_mean_free_path_1e-16_ohm_m2": 16.5, "lowest_plasma_frequency_eV": 4.06, "highest_plasma_frequency_eV": 5.54, "resistivity_times_mean_free_path_along_best_axis_1e-16_ohm_m2": 14.4, "resistivity_times_mean_free_path_along_worst_axis_1e-16_ohm_m2": 23.6}, "structure": {"cell": {"a": 4.451, "c": 4.153}, "sites": [["Sr", "1a", 0, 0, 0], ["Cu", "1d", "1/3", "2/3", 0.5], ["Au", "1f", "2/3", "1/3", 0.5]], "relaxed_in": "r²SCAN", "starting_structure": "a calculated one from the Alexandria database"}, "ground_state": {"method": "r²SCAN", "program": "dft", "energy_above_hull_meV_per_atom": 63, "magnetic_order": "none"}, "notes_on_the_results": {"notes": ["The plasma frequency is 5.54 eV in the ab plane and 4.06 along c, with a root mean square of 5.09. On their own k-mesh, these sums have 0.33 states per eV and atom at the Fermi level.", "The resistivity times λ is 14.4 × 10⁻¹⁶ Ω m² in the ab plane and 23.6 along c, with a harmonic mean of 16.5."]}, "run_times": {"this_property": ["r²SCAN single point with band energies, 3 runs (3 atoms, 810 k-points): from 9 s (bands at 96 k-points) to 17 s (bands at 320 k-points) on 4 vCPUs (AMD EPYC), summing to 39 s.", "BoltzTraP2, band interpolation and Boltzmann transport, 2 runs (3 atoms, 2 bands): 6 s (243 irreducible k-points) and 7 s (96 irreducible k-points) on 4 vCPUs (AMD EPYC).", "Together these used 3.5 vCPU-minutes."]}}